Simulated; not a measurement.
{"formula": "V2Ru3Ge2", "space_group": "R3m", "property": "band gap", "method": {"name": "HSE06, without phonons or spin–orbit coupling, but for the values that name the coupling", "program": "dft"}, "notes": ["HSE06's band edges were sought on its k-mesh, at points where the ground state's bands lie at or near their edges, and where its own levels pointed to a narrower gap. So a place that symmetry doesn't fix is usually taken from those bands, and is only rough.", "The change that spin–orbit coupling makes to the gap is from HSE06 made self-consistent with it.", "Coordinates of k are in the reciprocal axes of the conventional cell."], "structure": {"cell": {"a": 4.164, "c": 20.219}, "sites": [["V", "3a", 0, 0, 0], ["V", "3a", 0, 0, 0.4894], ["Ru", "3a", 0, 0, 0.1208], ["Ru", "3a", 0, 0, 0.6182], ["Ru", "3a", 0, 0, 0.87], ["Ge", "3a", 0, 0, 0.2539], ["Ge", "3a", 0, 0, 0.7401]], "relaxed_in": "r²SCAN", "starting_structure": "a calculated one from the Open Quantum Materials Database"}, "values": {"band_gap_eV": 0.8, "gap_type": "indirect", "valence_top_at": "Γ", "conduction_bottom_at": "zone-boundary point k = (0, 0.5, 1)", "least_direct_gap_eV": 1.52, "least_direct_gap_at": "near k = (0.27, 0, 0.17)", "band_gap_with_spin_orbit_eV": 0.77, "valence_top_with_spin_orbit_at": "near k = (0, 0, 0.75)", "least_direct_gap_with_spin_orbit_eV": 1.49}, "ground_state": {"method": "r²SCAN", "program": "dft", "energy_above_hull_meV_per_atom": 12, "band_gap_eV": 0.06, "magnetic_order": "none"}, "notes_on_the_results": {"on_the_method": {"known_error": "In our tests on 13 compounds of Ru, Rh or Os without moments, to which it gave under 2.3 eV, HSE06's gap was always wider than the measured one, by 0.35 eV on average."}}, "run_times": {"this_property": ["HSE06 single point with band energies, 2 runs (7 atoms, 196 k-points): 34 s (bands at 1 k-point) and 42 s (bands at 7 k-points) on 16 vCPUs (AMD EPYC).", "r²SCAN+SOC single point with band energies (7 atoms, 256 k-points, with a search for the band edges over many further k-points): 17 s on 16 vCPUs (AMD EPYC).", "HSE06+SOC single point with band energies (7 atoms, 196 k-points, bands at 3 k-points): 5.6 min on 16 vCPUs (AMD EPYC).", "Together these used 1.9 vCPU-hours."]}}